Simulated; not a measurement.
{"formula": "MgZnO2", "space_group": "I-42d", "property": "infrared spectrum", "method": {"name": "r²SCAN, from the harmonic vibrations at Γ and the Born charges", "program": "dft", "known_error": "In our tests of r²SCAN on 200 measured infrared and Raman lines of 41 crystals, half of the frequencies were within 1.6% and nine in ten within 7%, soft ones worst, but no intensity was compared with a measurement."}, "notes": ["By symmetry, the optical modes are A1 + 3B1, seen in Raman spectra alone; 3B2 + 6E, seen in both Raman and infrared spectra; and 2A2, seen in neither.", "Only a few kinds of bond are examined in naming a mode's motion, so it may also stretch others.", "The lines are at their harmonic, transverse frequencies. Stability away from Γ wasn't calculated. Intensities are areas, averaged over directions and for a mole of the formula as it's written. A relative one has the largest as 100, and is null where symmetry forbids the line. Brackets give the direction of the field that is absorbed. Only the main shares of the kinetic energy are given.", "The remaining notes are on the crystal's structure and ground state.", "The gap in r²SCAN is typically 20 to 30% too narrow, by our tests."], "caution": "The crystal's structure or ground state is in some doubt; see the notes after the results.", "values": {"infrared_active_lines": 9, "strongest_line_cm-1": 441, "its_intensity_km_per_mol": 671, "total_intensity_km_per_mol": 1982, "highest_polar_longitudinal_frequency_cm-1": 661, "lines": [{"frequency_cm-1": 155, "symmetry": "E (⊥ c)", "relative_intensity": 0, "raman_active": true, "kinetic_energy": "Zn 85%"}, {"frequency_cm-1": 187, "symmetry": "B1", "relative_intensity": null, "raman_active": true, "kinetic_energy": "Zn 86%"}, {"frequency_cm-1": 208, "symmetry": "B2 (∥ c)", "relative_intensity": 2, "raman_active": true, "kinetic_energy": "Mg 41%, Zn 39%, O 21%"}, {"frequency_cm-1": 250, "symmetry": "E (⊥ c)", "relative_intensity": 4, "raman_active": true, "kinetic_energy": "Mg 45%, Zn 28%, O 27%"}, {"frequency_cm-1": 333, "symmetry": "E (⊥ c)", "relative_intensity": 7, "raman_active": true, "kinetic_energy": "Mg 54%, Zn 24%, O 22%"}, {"frequency_cm-1": 405, "symmetry": "B1", "relative_intensity": null, "raman_active": true, "kinetic_energy": "Mg 69%, O 18%"}, {"frequency_cm-1": 441, "symmetry": "E (⊥ c)", "relative_intensity": 100, "raman_active": true, "kinetic_energy": "O 82%", "motion": "stretches Zn–O"}, {"frequency_cm-1": 445, "symmetry": "B2 (∥ c)", "relative_intensity": 76, "raman_active": true, "kinetic_energy": "O 80%", "motion": "stretches Zn–O"}, {"frequency_cm-1": 495, "symmetry": "E (⊥ c)", "relative_intensity": 58, "raman_active": true, "kinetic_energy": "O 67%, Mg 30%", "motion": "stretches Mg–O and Zn–O"}, {"frequency_cm-1": 506, "symmetry": "A2", "relative_intensity": null, "raman_active": false, "kinetic_energy": "O 100%", "motion": "stretches Mg–O"}, {"frequency_cm-1": 511, "symmetry": "A1", "relative_intensity": null, "raman_active": true, "kinetic_energy": "O 100%", "motion": "stretches Zn–O and Mg–O"}, {"frequency_cm-1": 537, "symmetry": "B1", "relative_intensity": null, "raman_active": true, "kinetic_energy": "O 75%, Mg 24%", "motion": "stretches Mg–O"}, {"frequency_cm-1": 538, "symmetry": "E (⊥ c)", "relative_intensity": 28, "raman_active": true, "kinetic_energy": "O 65%, Mg 35%", "motion": "stretches Mg–O"}, {"frequency_cm-1": 547, "symmetry": "A2", "relative_intensity": null, "raman_active": false, "kinetic_energy": "O 100%", "motion": "stretches Zn–O"}, {"frequency_cm-1": 553, "symmetry": "B2 (∥ c)", "relative_intensity": 21, "raman_active": true, "kinetic_energy": "O 73%, Mg 27%", "motion": "stretches Mg–O"}]}, "structure": {"cell": {"a": 4.541, "c": 9.161}, "sites": [["Mg", "4a", 0, 0, 0], ["Zn", "4b", 0, 0, 0.5], ["O", "8d", 0.2472, 0.25, 0.125]], "relaxed_in": "r²SCAN", "starting_structure": "a calculated one from the Alexandria database"}, "ground_state": {"method": "r²SCAN", "program": "dft", "energy_above_hull_meV_per_atom": 69, "magnetic_order": "none"}, "notes_on_the_results": {"notes": ["The Born charges, as means over directions and each element's atoms, are 1.88 for Mg, 1.98 for Zn and −1.93 for O.", "The remaining notes are on the crystal's structure and ground state.", "Another structure of this formula, one from the Materials Project in space group R-3m, lies 19 meV per atom below the crystal."]}, "run_times": {"this_property": ["r²SCAN DFPT Γ-point phonons, permittivity and Born charges with their ground state (8 atoms, 147 k-points, further k-points of its own for the field's response): 16 s on 16 vCPUs (AMD EPYC)."]}}